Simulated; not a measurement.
{"formula": "Sr6YCr(BO3)6", "space_group": "R-3", "property": "vacancy", "of": {"defect": "O vacancy", "site": ["O", "18f", 0.0432, 0.157, 0.3874], "charge": 0}, "method": {"name": "r²SCAN+U (U = 1 eV on Cr) supercell, relaxed in a fixed cell", "program": "dft", "known_error": ""}, "notes": ["It is in a ferromagnetic supercell of 128 atoms that repeats every 12.2 Å.", "With a U, the energy of elemental O has a shift that is fitted to measured formation enthalpies.", "In the compound the chemical potential of O is at most its element's, and wherever it is lower, the vacancy costs less by as much.", "Only the neutral defect was calculated, though in a crystal with a gap a charged one may cost less.", "An element's sites are numbered in the order in which the structure lists them.", "The remaining notes are on the crystal's structure and ground state.", "In our tests on oxides, the gap in r²SCAN with a U missed measured ones by 0.5 eV on average, and was about as often too wide as too narrow.", "r²SCAN+U can choose the wrong magnetic order, or give one to a crystal that really has none."], "caution": "The crystal's structure or ground state is in some doubt; see the notes after the results.", "values": {"formation_energy_with_its_atom_put_in_its_element_eV": 6.29, "element_as": "O₂'s fitted energy", "change_of_net_moment_muB": 0.0}, "structure": {"cell": {"a": 12.194, "c": 9.141}, "sites": [["Sr", "18f", 0.0426, 0.4716, 0.3049], ["Y", "3a", 0, 0, 0], ["Cr", "3b", 0, 0, 0.5], ["B", "18f", 0.057, 0.1923, 0.2414], ["O", "18f", 0.0071, 0.2632, 0.1908], ["O", "18f", 0.0326, 0.8715, 0.1509], ["O", "18f", 0.0432, 0.157, 0.3874]], "relaxed_in": "r²SCAN+U (U = 1 eV on Cr)", "starting_structure": "a calculated one from the Materials Cloud three-dimensional crystals database, as copied in the data set Massive Atomic Diversity"}, "ground_state": {"method": "r²SCAN+U", "program": "dft", "energy_above_hull_meV_per_atom": 0, "magnetic_order": "ferromagnetic", "kind_of_order_is_decided_in_this_method": false}, "notes_on_the_results": {"notes": ["Of the sites that DFT relaxed, the cheapest is O3.", "Relaxing moves the nearest atom, B, by 0.25 Å inwards. The only distance that shortens by 0.4 Å or more, to under 3.6 Å, is B–Cr, from 3.15 to 2.67 Å.", "The crystal's gap in r²SCAN+U is 3.83 eV, and the vacancy leaves 1.0 electrons in it, about 0.3 eV above the valence band, and 2.0 electrons in it, about 1.2 eV above the valence band. Further filled levels lie up to about 0.2 eV above the valence band.", "Taken as a simple anion's, the vacancy frees two electrons. They go partly to 1 Cr at 2.0 Å from the empty site. The moment within that atom's sphere is 2.7 μB, against 2.5 in the crystal. Other placements may be lower.", "A learned potential (PET-OMat) gave DFT its first guesses, and found no other low minimum by pushing the atoms around this vacancy. Also relaxed: O1, 0.45 eV higher (its largest move is B's 0.13 Å and its highest filled level lies about 1.9 eV above the valence band); O2, 0.45 eV higher (its largest move is B's 0.15 Å and its highest filled level lies about 1.8 eV above the valence band).", "The remaining notes are on the crystal's structure and ground state.", "The magnetic order is undecided, since the lowest states are too close to rank with confidence. The spins lie 7.7 Å or more apart and hardly couple, so they would be paramagnetic at all but the lowest temperatures."]}, "run_times": {"this_property": ["The learned potential PET-OMat, relaxations of a supercell with a vacancy (127 atoms, 3 defect positions): 3.3 min on 16 vCPUs (AMD EPYC).", "r²SCAN+U relaxation in a fixed cell, 5 runs (4 k-points, spin-polarised): from 1.9 min (127 atoms, 7 steps) to 3.0 min (128 atoms, 6 steps) on 16 vCPUs (Intel Xeon), summing to 12 min.", "r²SCAN+U single point (32 atoms, 16 k-points, spin-polarised): 28 s on 4 vCPUs (Intel Xeon).", "r²SCAN+U single point, 2 runs (spin-polarised): 15 s (32 atoms, 4×4×4 k-mesh) and 2.0 min (127 atoms, 16 k-points) on 16 vCPUs.", "Together these used 4.8 vCPU-hours.", "Its runs, timed or not, include those on the perfect crystal, but not any shared ones behind its element's energy."]}}